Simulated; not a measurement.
{"series": "Responses to fields and strains: HfO2 with 2 X on cation sites and 2 Ta on cation sites, in a cell of 32 formula units, as a (001) film at 0% strain", "what_changes": "the element X", "about": "These values are gathered from the members' own records, and the series may have further members that aren't given here. A pair of members is compared in the methods that have both. The methods disagree on it if two put it in opposite orders, each by more than any stated margin, and it's otherwise too close to tell if one is within that margin. Signs are counted likewise. A percentage is null where the mean size is within the margin. Agreement between methods doesn't show that they're right.", "quantities": [{"quantity": "the polar phase's static permittivity normal to the film", "methods_and_checks": ["DFT, for one domain at 0 K, from structures that the learned potential PET-MAD proposed. Each functional has its own relaxations. Against measurements, the static permittivity of stress-free cells in r²SCAN+rVV10 had errors of −31 to +145% (8 values) in HfO2 and its alloys and −11 to +27% (6 values) in ZrO2 and its alloys."], "members": [{"member": "Y", "r²SCAN+rVV10": 22.0, "r²SCAN": 22.8, "PBEsol": 22.9, "LDA": 21.5}, {"member": "La", "r²SCAN+rVV10": 23.3, "r²SCAN": 24.3, "PBEsol": 24.3, "LDA": 22.8}, {"member": "Al", "r²SCAN+rVV10": 23.0, "r²SCAN": 24.4, "PBEsol": 23.9, "LDA": 22.2}], "agreement": {"margin": 0.2, "all methods": {"on_each_member's_sign": {"agree": 3, "disagree": 0}, "on_each_pair's_order": {"agree": 2, "disagree": 0, "too_close_to_tell": 1}}, "r²SCAN against r²SCAN+rVV10": {"on_each_member's_sign": {"agree": 3, "disagree": 0}, "on_each_pair's_order": {"agree": 2, "disagree": 0, "too_close_to_tell": 1}, "mean_difference": 1.07, "mean_absolute_difference_as_percent_of_the_mean_size": 4.7, "mean_absolute_difference_in_changes_between_members_as_percent_of_their_mean_size": 46.2}, "PBEsol against r²SCAN+rVV10": {"on_each_member's_sign": {"agree": 3, "disagree": 0}, "on_each_pair's_order": {"agree": 3, "disagree": 0}, "mean_difference": 0.933, "mean_absolute_difference_as_percent_of_the_mean_size": 4.1, "mean_absolute_difference_in_changes_between_members_as_percent_of_their_mean_size": 7.7}, "LDA against r²SCAN+rVV10": {"on_each_member's_sign": {"agree": 3, "disagree": 0}, "on_each_pair's_order": {"agree": 3, "disagree": 0}, "mean_difference": -0.6, "mean_absolute_difference_as_percent_of_the_mean_size": 2.6, "mean_absolute_difference_in_changes_between_members_as_percent_of_their_mean_size": 23.1}}}, {"quantity": "the polar phase's e33, in C/m²", "methods_and_checks": ["DFT, for one domain at 0 K, from structures that the learned potential PET-MAD proposed. Each functional has its own relaxations. Signs are for an axis along the polarisation, as counted from the fluorite structure. This quantity wasn't checked against measurements in HfO2 or ZrO2."], "members": [{"member": "Y", "r²SCAN+rVV10": -1.43, "r²SCAN": -1.31, "PBEsol": -1.36, "LDA": -1.5}, {"member": "La", "r²SCAN+rVV10": -1.56, "r²SCAN": -1.45, "PBEsol": -1.47, "LDA": -1.61}, {"member": "Al", "r²SCAN+rVV10": -1.52, "r²SCAN": -1.53, "PBEsol": -1.46, "LDA": -1.54}], "agreement": {"margin": 0.015, "all methods": {"on_each_member's_sign": {"agree": 3, "disagree": 0}, "on_each_pair's_order": {"agree": 2, "disagree": 1}}, "r²SCAN against r²SCAN+rVV10": {"on_each_member's_sign": {"agree": 3, "disagree": 0}, "on_each_pair's_order": {"agree": 2, "disagree": 1}, "mean_difference": 0.0733, "mean_absolute_difference_as_percent_of_the_mean_size": 5.3, "mean_absolute_difference_in_changes_between_members_as_percent_of_their_mean_size": 100.0}, "PBEsol against r²SCAN+rVV10": {"on_each_member's_sign": {"agree": 3, "disagree": 0}, "on_each_pair's_order": {"agree": 2, "disagree": 0, "too_close_to_tell": 1}, "mean_difference": 0.0733, "mean_absolute_difference_as_percent_of_the_mean_size": 4.9, "mean_absolute_difference_in_changes_between_members_as_percent_of_their_mean_size": 23.1}, "LDA against r²SCAN+rVV10": {"on_each_member's_sign": {"agree": 3, "disagree": 0}, "on_each_pair's_order": {"agree": 3, "disagree": 0}, "mean_difference": -0.0467, "mean_absolute_difference_as_percent_of_the_mean_size": 3.1, "mean_absolute_difference_in_changes_between_members_as_percent_of_their_mean_size": 38.5}}}, {"quantity": "the polar phase's d33 with its plane clamped, in pm/V", "methods_and_checks": ["DFT, for one domain at 0 K, from structures that the learned potential PET-MAD proposed. Each functional has its own relaxations. Signs are for an axis along the polarisation, as counted from the fluorite structure. This quantity wasn't checked against measurements in HfO2 or ZrO2."], "members": [{"member": "Y", "r²SCAN+rVV10": -3.64, "r²SCAN": -3.32, "PBEsol": -3.6, "LDA": -3.84}, {"member": "La", "r²SCAN+rVV10": -4.19, "r²SCAN": -3.85, "PBEsol": -4.09, "LDA": -4.36}, {"member": "Al", "r²SCAN+rVV10": -3.77, "r²SCAN": -3.84, "PBEsol": -3.8, "LDA": -3.83}], "agreement": {"margin": 0.05, "all methods": {"on_each_member's_sign": {"agree": 3, "disagree": 0}, "on_each_pair's_order": {"agree": 1, "disagree": 0, "too_close_to_tell": 2}}, "r²SCAN against r²SCAN+rVV10": {"on_each_member's_sign": {"agree": 3, "disagree": 0}, "on_each_pair's_order": {"agree": 2, "disagree": 0, "too_close_to_tell": 1}, "mean_difference": 0.197, "mean_absolute_difference_as_percent_of_the_mean_size": 6.3, "mean_absolute_difference_in_changes_between_members_as_percent_of_their_mean_size": 74.5}, "PBEsol against r²SCAN+rVV10": {"on_each_member's_sign": {"agree": 3, "disagree": 0}, "on_each_pair's_order": {"agree": 3, "disagree": 0}, "mean_difference": 0.0367, "mean_absolute_difference_as_percent_of_the_mean_size": 1.5, "mean_absolute_difference_in_changes_between_members_as_percent_of_their_mean_size": 23.6}, "LDA against r²SCAN+rVV10": {"on_each_member's_sign": {"agree": 3, "disagree": 0}, "on_each_pair's_order": {"agree": 2, "disagree": 0, "too_close_to_tell": 1}, "mean_difference": -0.143, "mean_absolute_difference_as_percent_of_the_mean_size": 3.7, "mean_absolute_difference_in_changes_between_members_as_percent_of_their_mean_size": 25.5}}}, {"quantity": "the tetragonal phase's static permittivity normal to the film, with its fourfold axis in the film's plane", "methods_and_checks": ["DFT, for one domain at 0 K, from structures that the learned potential PET-MAD proposed. Each functional has its own relaxations. Against measurements, the static permittivity of stress-free cells in r²SCAN+rVV10 had errors of −31 to +145% (8 values) in HfO2 and its alloys and −11 to +27% (6 values) in ZrO2 and its alloys."], "members": [{"member": "Y", "note": "In every method the tetragonal cell has distorted with the cell's own period, and only 50 to 71% of the Hf and Zr that could have eight bonds keep them. That can halve its permittivity. The tetragonal phase's ions don't respond linearly to fields of ±1 MV/cm in r²SCAN+rVV10, so its linear values may hold only for much smaller ones.", "r²SCAN+rVV10": 55.0, "r²SCAN": 58.1, "PBEsol": 50.6, "LDA": 56.7}, {"member": "La", "note": "In every method the tetragonal cell has distorted with the cell's own period, and only 36 to 46% of the Hf and Zr that could have eight bonds keep them. That can halve its permittivity.", "r²SCAN+rVV10": 36.6, "r²SCAN": 38.6, "PBEsol": 38.6, "LDA": 38.4}, {"member": "Al", "note": "In every method the tetragonal cell has distorted with the cell's own period, and only 18 to 36% of the Hf and Zr that could have eight bonds keep them. That can halve its permittivity.", "r²SCAN+rVV10": 30.6, "r²SCAN": 27.4, "PBEsol": 28.8, "LDA": 34.6}], "agreement": {"margin": 0.5, "all methods": {"on_each_member's_sign": {"agree": 3, "disagree": 0}, "on_each_pair's_order": {"agree": 3, "disagree": 0}}, "r²SCAN against r²SCAN+rVV10": {"on_each_member's_sign": {"agree": 3, "disagree": 0}, "on_each_pair's_order": {"agree": 3, "disagree": 0}, "mean_difference": 0.633, "mean_absolute_difference_as_percent_of_the_mean_size": 6.8, "mean_absolute_difference_in_changes_between_members_as_percent_of_their_mean_size": 25.8}, "PBEsol against r²SCAN+rVV10": {"on_each_member's_sign": {"agree": 3, "disagree": 0}, "on_each_pair's_order": {"agree": 3, "disagree": 0}, "mean_difference": -1.4, "mean_absolute_difference_as_percent_of_the_mean_size": 6.7, "mean_absolute_difference_in_changes_between_members_as_percent_of_their_mean_size": 26.2}, "LDA against r²SCAN+rVV10": {"on_each_member's_sign": {"agree": 3, "disagree": 0}, "on_each_pair's_order": {"agree": 3, "disagree": 0}, "mean_difference": 2.5, "mean_absolute_difference_as_percent_of_the_mean_size": 6.1, "mean_absolute_difference_in_changes_between_members_as_percent_of_their_mean_size": 9.4}}}, {"quantity": "the monoclinic phase's static permittivity normal to the film, with its long axis (when stress-free) along the film's normal and its twofold axis in the film's plane", "methods_and_checks": ["DFT, for one domain at 0 K, from structures that the learned potential PET-MAD proposed. Each functional has its own relaxations. Against measurements, the static permittivity of stress-free cells in r²SCAN+rVV10 had errors of −31 to +145% (8 values) in HfO2 and its alloys and −11 to +27% (6 values) in ZrO2 and its alloys."], "members": [{"member": "Y", "r²SCAN+rVV10": 14.9, "r²SCAN": 15.3, "PBEsol": 15.6, "LDA": 14.8}, {"member": "La", "r²SCAN+rVV10": 15.6, "r²SCAN": 16.1, "PBEsol": 16.3, "LDA": 15.4}, {"member": "Al", "r²SCAN+rVV10": 15.3, "r²SCAN": 15.6, "PBEsol": 16.0, "LDA": 15.1}], "agreement": {"margin": 0.2, "all methods": {"on_each_member's_sign": {"agree": 3, "disagree": 0}, "on_each_pair's_order": {"agree": 3, "disagree": 0}}, "r²SCAN against r²SCAN+rVV10": {"on_each_member's_sign": {"agree": 3, "disagree": 0}, "on_each_pair's_order": {"agree": 3, "disagree": 0}, "mean_difference": 0.4, "mean_absolute_difference_as_percent_of_the_mean_size": 2.6, "mean_absolute_difference_in_changes_between_members_as_percent_of_their_mean_size": 28.6}, "PBEsol against r²SCAN+rVV10": {"on_each_member's_sign": {"agree": 3, "disagree": 0}, "on_each_pair's_order": {"agree": 3, "disagree": 0}, "mean_difference": 0.7, "mean_absolute_difference_as_percent_of_the_mean_size": 4.6, "mean_absolute_difference_in_changes_between_members_as_percent_of_their_mean_size": 0.0}, "LDA against r²SCAN+rVV10": {"on_each_member's_sign": {"agree": 3, "disagree": 0}, "on_each_pair's_order": {"agree": 3, "disagree": 0}, "mean_difference": -0.167, "mean_absolute_difference_as_percent_of_the_mean_size": 1.1, "mean_absolute_difference_in_changes_between_members_as_percent_of_their_mean_size": 14.3}}}]}